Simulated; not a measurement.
{"formula": "Ti2MnCo3", "space_group": "Cmmm", "property": "magnetic moments under pressure", "method": {"name": "r²SCAN, from cells of slightly less and more volume with the shape and atoms relaxed, at 0 K", "program": "dft", "known_error": "In our tests of r²SCAN on three strongly magnetic metals, the net moment's fall with pressure was within 12% of the measured one in two of them, but three times too small in YFe₂, and in 29 crystals whose d ln m/d ln V was 1 or more, another meta-GGA found no magnetic order in half, and typically differed by a factor of two in the rest."}, "notes": ["The remaining notes are on the crystal's structure and ground state.", "r²SCAN puts the magnetic metals Cr, Fe and Co too low in energy beside many of their compounds, so one that has been made can seem unstable, most of all where that element is among its competing phases.", "r²SCAN can give a metal moments that are too large, or that the real one lacks, and can choose the wrong order."], "values": {"log_moment_slope_with_log_volume": 1.12, "hydrostatic_bulk_modulus_GPa": 164}, "structure": {"cell": {"a": 4.137, "b": 12.427, "c": 2.987}, "sites": [["Ti", "4i", 0, 0.3368, 0], ["Mn", "2a", 0, 0, 0], ["Co", "2c", 0.5, 0, 0.5], ["Co", "4j", 0, 0.1685, 0.5]], "relaxed_in": "r²SCAN", "starting_structure": "a calculated one from the Alexandria database"}, "ground_state": {"method": "r²SCAN", "program": "dft", "energy_above_hull_meV_per_atom": 6, "magnetic_order": "ferromagnetic"}, "notes_on_the_results": {"notes": ["With 2% less and more volume (steps of 0.02 in ln V), and the shape and atoms relaxed, in the same magnetic order, the pressure changes by +3.44 and −3.13 GPa, which is a bulk modulus of 164 GPa. Each 1% of volume changes a by 0.35%, b by 0.34% and c by 0.30%.", "The integral of the spin density's size, which is 1.59 μB per atom, changes by −2.21% when squeezed and by +2.26% when stretched, so d ln m/d ln V is 1.12. The net moment changes by −0.013 and +0.010 μB per formula unit.", "The remaining notes are on the crystal's structure and ground state.", "The crystal lies 6 meV per atom above another structure of this formula, one built by analogy with a form of Ti₂Co₃Ga, in space group P-3m1."]}, "run_times": {"this_property": ["r²SCAN relaxation in a fixed cell, 8 runs (6 atoms, 1,056 k-points, spin-polarised): from 18 s (1 step) to 33 s (4 steps) on 16 vCPUs (Intel Xeon), summing to 3.3 min."]}}